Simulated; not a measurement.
{"formula": "SrMoO3", "space_group": "Ibam", "property": "orbital make-up of the electronic states", "method": {"name": "r²SCAN+U (U = 2.7 eV on Mo), with Löwdin's projections of the states", "program": "our DFT code", "known_error": "In our tests on eleven compounds of Cr to Ni, VASP's U, which acts on other orbitals than our DFT code's, gave the d states 1 to 9 points more of the valence edge, in one made the lowest empty state another band's, and moved the d states' centre up by up to 0.4 eV and the anion's p down by up to 0.6 in the five where those were compared, while another choice of orbitals often changes a share by 10 to 60% of itself."}, "notes": ["Our DFT code projects the states on free atoms' orbitals, made orthogonal by Löwdin's method, and our own script averages over energy, so counts and shares are approximate.", "A shell's centre is the mean energy of the middle 80% of its filled states, over all its element's atoms, and its marks are the means around their 10% and 90% points. Its count includes its share of the bonds, so a formally empty shell has one too.", "What a shell has below the lowest energy that is counted, as in the 2s bands of N, O and F, is left out, so its count can be short.", "Energies are from the valence-band top, and states are counted down to −12 eV. A shell may have gaps between its marks, so its centre is a mean and needn't be a level. Weight in a distant band can pull a mark far out, and the centre too.", "The U lowers the filled states of the shell that it acts on and raises the empty ones, so these figures depend on its size.", "The shares of the highest filled and the lowest empty state are means over any states that are degenerate with them. Those within 0.3 eV can differ, since a flatter band nearby can outweigh that state.", "The rest of the states lies in shells that aren't named, such as most elements' outer s, or in no orbital, as between the atoms. Most metals' empty p shells aren't projected on, so their neighbours' counts and shares take in part of that weight.", "The empty d shell of Sr is projected on for the shares, and not for the counts.", "The d shell of Sr is wide enough to take in part of the neighbours' states, so its weight in the filled states can be too high.", "The remaining notes are on the crystal's structure and ground state.", "The gap in r²SCAN+U may be too narrow, but a U on Mo or W can also open a gap in a crystal that is really a metal.", "r²SCAN+U can choose the wrong magnetic order, or give one to a crystal that really has none.", "With a U, an order of the d orbitals can distort a crystal far more than it really does."], "caution": "The crystal's structure or ground state is in some doubt; see the notes after the results.", "structure": {"cell": {"a": 5.675, "b": 5.718, "c": 7.932}, "sites": [["Sr", "4a", 0, 0, 0.25], ["Mo", "4d", 0.5, 0, 0], ["O", "4b", 0.5, 0, 0.25], ["O", "8j", 0.2133, 0.2048, 0]], "relaxed_in": "r²SCAN+U (U = 2.7 eV on Mo)", "starting_structure": "a calculated one from the Materials Project"}, "values": {"filled_shells": {"Mo 4d": {"electrons_per_atom": 3.8, "centre_eV": -4.28, "lower_mark_eV": -6.7, "upper_mark_eV": -0.5}, "O 2p": {"electrons_per_atom": 5.1, "centre_eV": -4.22, "lower_mark_eV": -6.4, "upper_mark_eV": -2.2}}, "shares_within_0.3_eV_of_the_valence_band_top_percent": {"Mo 4d": 49, "O 2p": 46, "Sr 4d": 2, "the rest": 3}, "shares_within_0.3_eV_of_the_conduction_band_bottom_percent": {"Mo 4d": 69, "O 2p": 24, "Sr 4d": 3, "the rest": 3}, "shares_of_the_highest_filled_state_percent": {"O 2p": 50, "Mo 4d": 47, "the rest": 3}, "shares_of_the_lowest_empty_state_percent": {"Mo 4d": 70, "O 2p": 25, "Sr 4d": 2, "the rest": 3}}, "ground_state": {"method": "r²SCAN+U", "program": "our DFT code", "energy_above_hull_meV_per_atom": 0, "magnetic_order": "antiferromagnetic"}, "notes_on_the_results": {"notes": ["The remaining notes are on the crystal's structure and ground state.", "The crystal's structure is within 0.1 Å of space group I4/mcm.", "The crystal's relaxation began in space group I4/mcm with 10 atoms in the primitive cell, and didn't keep that symmetry.", "The electrons with a U may settle in several states, and this is the lowest that a search found in this cell."]}, "run_times": {"this_property": ["Our DFT code, r²SCAN+U single point with density of states, 2 runs (20 atoms, 100 k-points, 700-point k-mesh for the density of states, spin-polarised): 68 to 83 s each on 16 vCPUs (AMD EPYC).", "Of these, the runs added for the analysis of the shells (methods run: r²SCAN+U) used 22 vCPU-minutes.", "Of these, the runs added for the analysis of the band edges (methods run: r²SCAN+U) used 18 vCPU-minutes.", "A calculation may also rest on runs that weren't added for it."]}}